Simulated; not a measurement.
{"formula": "WGe2", "space_group": "I4/mmm", "property": "Raman spectrum", "method": {"name": "harmonic modes at Γ, from force constants by perturbation theory in r²SCAN", "program": "The DFT code, with our own scripts for the modes and their symmetries", "known_error": "In our tests on 8 metals, half of 23 measured Raman lines were met within 2.1%, but three were 13 to 15% off."}, "notes": ["Only a few kinds of bond are examined in naming a mode's motion, so it may also stretch others.", "The lines' areas aren't calculated.", "The k-points can move a metal's low modes far: in our tests a denser mesh raised one by half in one metal, and made a large imaginary one real in another.", "The values leave out spin–orbit coupling.", "The remaining notes are on the crystal's structure and ground state.", "The measured crystal that matches it was made under high pressure, and may be only metastable at normal pressure.", "A real form can lie above another if it is made at high pressure or temperature. DFT can also misrank two forms, as r²SCAN puts rutile above anatase, and hcp Co above bcc."], "caution": "Some of these results are doubtful; see the notes after them.", "structure": {"cell": {"a": 3.323, "c": 8.179}, "sites": [["W", "2a", 0, 0, 0], ["Ge", "4e", 0, 0, 0.3377]], "relaxed_in": "r²SCAN", "starting_structure": "a calculated one from the Materials Project"}, "values": {"lines_allowed_by_symmetry": 2, "strongest_line_cm-1": null, "strongest_line_percent_of_area": null, "strongest_line_efficiency_1e-9_per_cm_per_sr": null, "total_efficiency_1e-9_per_cm_per_sr": null, "lines": [{"frequency_cm-1": 195, "symmetry": "Eg", "kinetic_energy_and_motion": "Ge 100%; stretches Ge–Ge and W–Ge"}, {"frequency_cm-1": 271, "symmetry": "A1g", "kinetic_energy_and_motion": "Ge 100%; stretches Ge–Ge and W–Ge"}], "optical_modes_by_where_symmetry_allows_them": {"Raman": "A1g + Eg", "infrared": "A2u + Eu"}}, "ground_state": {"method": "r²SCAN", "program": "dft", "energy_above_hull_meV_per_atom": 127, "magnetic_order": "none"}, "notes_on_the_results": {"notes": ["In r²SCAN the crystal has no gap, so any laser would be in resonance.", "A separate calculation of its harmonic spectrum, by frozen waves, found no imaginary mode at its own wavevectors.", "The remaining notes are on the crystal's structure and ground state.", "Another structure of this formula, one from the Materials Project in space group Pnma, lies 58 meV per atom below the crystal."]}, "run_times": {"this_property": ["r²SCAN DFPT Γ-point phonons with their ground state (3 atoms, 4,608 k-points): 2.2 min on 16 vCPUs (AMD EPYC)."]}}